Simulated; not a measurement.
{"formula": "BaAgNpO5", "space_group": "C2/c", "property": "spin–orbit splittings at the band edges", "method": {"name": "r²SCAN with spin–orbit coupling", "program": "dft", "known_error": "In our tests on 11 semiconductors with no atom heavier than tellurium, r²SCAN's split-off energies were typically 5% under the measured ones (in Carrier and Wei, arXiv:cond-mat/0403409), while its gaps are usually too narrow, and its spin splittings have had only one test against measurement (Sakano et al., arXiv:1205.3005)."}, "notes": ["The bands, and so the gap, were made self-consistent with spin–orbit coupling, with no atom moved.", "The crystal has an inversion, which with time reversal keeps every level twofold, so no band's spins are split.", "Coordinates of k are in the reciprocal axes of the conventional cell.", "The remaining notes are on the crystal's structure and ground state.", "Where empty 5f levels set the gap, that in r²SCAN can be far narrower than a hybrid functional's, and we haven't tested it against measurement.", "With spin–orbit coupling a gap in r²SCAN is usually too narrow, so it needn't be nearer the real one than the gap without."], "values": {"r²SCAN_gap_without_the_coupling_eV": 0.87, "r²SCAN_gap_with_the_coupling_eV": 0.68, "valence_top_at": "near k = (0.56, 0, −0.3)", "conduction_bottom_at": "zone-boundary point k = (0, 1, 0)", "valence_spin_splitting_meV": 0, "valence_spin_splitting_coefficient_α_eV_Å": 0, "conduction_spin_splitting_meV": 0, "conduction_spin_splitting_coefficient_α_eV_Å": 0}, "structure": {"cell": {"a": 7.8, "b": 9.948, "c": 8.154, "beta": 116.14}, "sites": [["Ag", "4e", 0, 0.0178, 0.25], ["Ba", "4e", 0, 0.4283, 0.25], ["Np", "4c", 0.25, 0.25, 0], ["O", "4e", 0, 0.7038, 0.25], ["O", "8f", 0.0939, 0.2005, 0.1133], ["O", "8f", 0.2194, 0.4444, 0.0614]], "relaxed_in": "r²SCAN", "starting_structure": "a calculated one from the Alexandria database"}, "ground_state": {"method": "r²SCAN", "program": "dft", "energy_above_hull_meV_per_atom": 97, "magnetic_order": "none"}, "notes_on_the_results": {"notes": ["Without the coupling, neither edge is a threefold level that lies clear of the other bands, so no split-off energy is given."]}, "run_times": {"this_property": ["r²SCAN+SOC single point with band energies (16 atoms, 63 k-points, with a search for the band edges over many further k-points): 9.8 min on 16 vCPUs (Intel Xeon)."]}}